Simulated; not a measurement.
{"title": "Dissociative adsorption, on bare TiN(100): SiCl₄ dissociates at its bond to Cl", "sort": "dissociative adsorption", "process": "Steps of this sort occur in chemical vapour and atomic layer deposition. These molecules and this surface are one of many combinations that were calculated for comparison, and need not be a working process.", "equation": "SiCl₄ → SiCl₃* + Cl*", "notation": "A star marks what is bound to the surface.", "surface": "bare TiN(100)", "molecules": ["SiCl₄, silicon tetrachloride"], "series": [{"series": "on several surfaces: SiCl₄ dissociates at its bond to Cl", "what_changes": "the surface", "here": "bare TiN(100)"}, {"series": "on bare TiN(100): MCl₄ dissociates at its bond to Cl", "what_changes": "the central atom M", "here": "Si"}, {"series": "on bare TiN(100): SiL₄ dissociates at its bond to L", "what_changes": "the ligand L", "here": "Cl"}, {"series": "on bare TiN(100): a precursor of Si dissociates at its bond to Cl", "what_changes": "the rest of the precursor", "here": "SiCl₄"}], "method": {"slab": "The slab was cut from the bulk crystal, with 4 atomic layers. The lowest 2 are held at the bulk's places. The cell has r²SCAN+rVV10's own lattice constants. For this record DFT relaxed all but the 52 held atoms of the slab's 104 (Ti₅₂N₅₂), in a periodic cell of 10.77 by 10.77 Å at 90° (1.16 nm²) that is 25 Å high.", "dft": "Plane-wave PAW DFT in our DFT code, with a cutoff of 510 eV (around which the plane waves fade out), a 3×3 mesh of k-points centred on Γ, Gaussian smearing of 0.2 eV and a dipole correction. Each gas is one molecule in a box, at the same cutoff. Structures were converged on r²SCAN+rVV10's own forces, to 0.03 eV/Å unless a doubt says otherwise, by our optimiser, in which a learned potential only chooses the next point. Each energy is then a single point with a search for lower electronic states, magnetic ones included. The values in rev-vdW-DF2 and RPBE are such single points on r²SCAN+rVV10's structures, and not those methods' own minima or saddles. RPBE has no dispersion term, so can put a state that dispersion binds, as it does a large adsorbed molecule, far too high.", "search": "Paths were searched with the potential PET-MAD (PET-MAD-S 1.6, learned from r²SCAN without spin), with D3(BJ) added. From 8 choices of reacting atoms it relaxed 192 poses with the bonds half made, tried to climb from 32 of them to saddles, and drove the bonds from 20 other starts, and found 29 paths, repeats included. The choices were of these sorts: with the molecule's Si brought to an N atom bonded to five Ti, and its Cl to a Ti atom bonded to five N; over one Ti atom; with the molecule's Si brought to a Ti atom bonded to five N, and its Cl to a Ti atom bonded to five N; with only the ligand brought to a Ti atom bonded to five N. A second learned potential made 151 further searches for saddles and relaxed 200 poses of the adsorbed gas. 7 of the lowest paths were then tried in DFT. The record gives one that runs downhill from the gas if there is one, and otherwise the lowest, preferring those without side reactions. Each saddle has a negative curvature in DFT, and was followed down on both sides. A lower path, or another reaction altogether, may exist. Any barrier between the gas and the path's start wasn't searched for in DFT.", "zero_point_terms": "They are harmonic, from the vibrations of 15 atoms at and around the reacting bonds, with all the others held. Each is for r²SCAN+rVV10's own states, and needn't suit a method whose value is between others.", "warnings": "The optimiser's points go through the program's interface for dynamics, which can warn of a trajectory's energy whenever the search jumps to an unrelated structure. A real change of electronic state at a given structure shows against its single point, and is then listed as a doubt."}, "known_errors": ["This sort of step missed our check against measurements. Against 10 barriers from the gas to the dissociation of H₂, CH₄ and NH₃ on elemental metals, derived from experiments, r²SCAN+rVV10 was off by 0.34 eV on average (55% of their mean size), and too low in 9. Of 24 differences over 0.3 eV between those cases, r²SCAN+rVV10 had the right sign in 24, and was off by 0.26 eV (35%) on average. Most of the references are for a rigid face, where ours relaxes. That of H₂ on Ru is on the way in from the gas, where ours is a later saddle. No precursor was checked.", "In 97 random steps of this kind, searched with one potential, a second search with twice the tries found a path more than 0.1 eV lower, or one with no barrier, in 16, where barriers averaged 0.9 eV. Three slower ones hadn't ended, and neither search can find a mechanism that wasn't among its routes.", "On our structures, mostly of non-metals, VASP's single points repeated 133 of r²SCAN+rVV10's barriers to 0.008 eV on average (1% of their mean size), and 159 reaction energies to 0.012 eV (1%). A finer k-mesh moved such values by under 0.01 eV on average (under 1%), and by 0.17 eV at most.", "Reactions weren't tested so.", "Energies are electronic ones, extrapolated to no smearing, with no zero-point, thermal or entropy terms and no spin–orbit coupling. They hold for this slab and coverage, and the slab's size wasn't varied for this case."], "reacting_bonds": {"site_and_mechanism": "with the molecule's Si brought to an N atom bonded to five Ti, and its Cl to a Ti atom bonded to five N", "bonds_to_break": ["Si105–Cl106"], "pairs_that_the_search_drew_together": ["Si105–N100", "Cl106–Ti90"]}, "outcome": "One saddle was found on the path.", "values": [{"quantity": "barrier", "definition": "The energy of the saddle less that of the adsorbed complex.", "eV": {"r²SCAN+rVV10": 0.25, "rev-vdW-DF2": 0.14, "RPBE": 0.14}, "agreement": "The slab's 2 methods with dispersion span 0.11 eV, or 44% of r²SCAN+rVV10's value.", "zero_point_term_to_add_eV": {"r²SCAN+rVV10": -0.08}}, {"quantity": "saddle's energy from the gas", "definition": "The energy of the saddle less that of the reactants apart. It's negative where the saddle lies below the gas's level.", "eV": {"r²SCAN+rVV10": -1.93, "rev-vdW-DF2": -1.77, "RPBE": -0.1}, "agreement": "The slab's 2 methods with dispersion agree on the sign, and span 0.16 eV, or 8% of r²SCAN+rVV10's value. RPBE, without dispersion, has the same sign as r²SCAN+rVV10.", "zero_point_term_to_add_eV": {"r²SCAN+rVV10": -0.06}}, {"quantity": "reverse barrier", "definition": "The energy of the saddle less that of the path's end.", "eV": {"r²SCAN+rVV10": 0.52, "rev-vdW-DF2": 0.4, "RPBE": 0.47}, "agreement": "The slab's 2 methods with dispersion span 0.12 eV, or 23% of r²SCAN+rVV10's value.", "zero_point_term_to_add_eV": {"r²SCAN+rVV10": -0.02}}, {"quantity": "adsorption energy", "definition": "The energy of the adsorbed complex less that of the reactants apart. It's negative where the gas binds, before it reacts. Only places near the reacting sites were searched.", "eV": {"r²SCAN+rVV10": -2.17, "rev-vdW-DF2": -1.91, "RPBE": -0.25}, "agreement": "The slab's 2 methods with dispersion agree on the sign, and span 0.26 eV, or 12% of r²SCAN+rVV10's value. RPBE, without dispersion, has the same sign as r²SCAN+rVV10.", "zero_point_term_to_add_eV": {"r²SCAN+rVV10": 0.02}}, {"quantity": "reaction energy", "definition": "The energy of the path's end less that of the reactants apart. It's negative where the step releases energy. The product is the minimum in which this path ends, and may not be the lowest.", "eV": {"r²SCAN+rVV10": -2.45, "rev-vdW-DF2": -2.17, "RPBE": -0.57}, "agreement": "The slab's 2 methods with dispersion agree on the sign, and span 0.28 eV, or 11% of r²SCAN+rVV10's value. RPBE, without dispersion, has the same sign as r²SCAN+rVV10.", "zero_point_term_to_add_eV": {"r²SCAN+rVV10": -0.03}}, {"quantity": "reaction energy to the lowest product found", "definition": "The same equation's energy, to the lowest product of a separate search over sites and conformers, which a learned potential proposed and DFT relaxed. No path to that product was calculated. This case's series take this value. Its route or site, before it relaxed: over one Ti atom. In it Ti82 is bonded to N69, N103, N104, N94, N95 and Si105; Si105 is bonded to Cl106, Cl108, Cl109 and Ti82; Cl107 is bonded to Ti88.", "eV": {"r²SCAN+rVV10": -2.69, "rev-vdW-DF2": -2.38, "RPBE": -1.24}, "agreement": "The slab's 2 methods with dispersion agree on the sign, and span 0.31 eV, or 12% of r²SCAN+rVV10's value. RPBE, without dispersion, has the same sign as r²SCAN+rVV10."}], "rate_constants": {"about": "log₁₀ of rates in s⁻¹ over one saddle at one site, by harmonic transition-state theory. Each takes its method's energies, and r²SCAN+rVV10's quantum vibrations of the atoms that the zero-point terms cover, with those under 50 cm⁻¹ raised to that. The spread is that of the methods with dispersion. It isn't the whole error, since tunnelling, other paths, anharmonic motion and the other atoms' entropy are left out. None is given where a barrier is too low for the theory, or from a molecule that the method binds by under 3kT. They haven't been checked against measurements, and aren't rates of growth or etching.", "tables": [{"of": "From the adsorbed complex over the saddle. The molecule can desorb instead, so this doesn't rank gases by how readily they react.", "rates": [{"celsius": 100, "log10_per_second": {"r²SCAN+rVV10": 11.1, "rev-vdW-DF2": null, "RPBE": null}}, {"celsius": 200, "log10_per_second": {"r²SCAN+rVV10": 11.8, "rev-vdW-DF2": null, "RPBE": null}}]}, {"of": "Backwards from the path's end over the saddle.", "rates": [{"celsius": 100, "log10_per_second": {"r²SCAN+rVV10": 5.8, "rev-vdW-DF2": 7.5, "RPBE": 6.5}, "spread_in_decades": 1.7}, {"celsius": 200, "log10_per_second": {"r²SCAN+rVV10": 7.3, "rev-vdW-DF2": 8.6, "RPBE": 7.8}, "spread_in_decades": 1.3}, {"celsius": 300, "log10_per_second": {"r²SCAN+rVV10": 8.2, "rev-vdW-DF2": 9.3, "RPBE": 8.7}, "spread_in_decades": 1.1}, {"celsius": 400, "log10_per_second": {"r²SCAN+rVV10": 8.9, "rev-vdW-DF2": 9.8, "RPBE": 9.3}, "spread_in_decades": 0.9}]}]}, "states": {"about": "All of these are r²SCAN+rVV10's, unless a key names another method. An atom's number is its place in the cell, and a bonded neighbour is any atom within about 1.3 times the sum of the covalent radii, which at a saddle can be a mere contact. Energies count from the surface before the step, with any arriving gas far away. An imaginary wavenumber is from DFT's curvature along a direction that the optimiser's model gave, so its size is a lower limit. Where a molecule has no bound empty level, its LUMO is a state of its box. A d band's centre is taken from 10 eV below the Fermi level to 5 eV above. The dipole is the whole cell's, and is positive where its positive end is on top.", "in_order": [{"state": "the surface before the step", "is": "a minimum", "bonded_neighbours_Å": {"Ti90": "N77 2.00, N99 2.12, N100 2.12, N98 2.12, N103 2.12", "N100": "Ti87 2.12, Ti88 2.12, Ti91 2.12, Ti90 2.12, Ti65 2.16"}, "bader_charges_e": {"Ti90": 1.84, "N100": -1.78}, "work_function_eV": 2.79, "d_band_centres_from_the_fermi_level_eV": {"Ti90": 0.6}, "dipole_e_Å": -0.14}, {"state": "the arriving gas", "is": "a molecule of SiCl₄", "lengths_Å": {"Si105–Cl106": 2.02}, "bonded_neighbours_Å": {"Si105": "Cl109 2.02, Cl108 2.02, Cl107 2.02, Cl106 2.02", "Cl106": "Si105 2.02"}, "bader_charges_e": {"Si105": 3.03, "Cl106": -0.76}, "homo_lumo_gap_eV": {"r²SCAN+rVV10": 7.08}}, {"state": "the adsorbed complex", "is": "a minimum off the path, the lowest that was found with the gas whole, which may lie at another site", "energy_eV": -2.17, "lengths_Å": {"Si105–Cl106": 2.23, "Si105–N100": 1.71, "Cl107–Ti91": 2.6}, "bonded_neighbours_Å": {"Ti91": "N104 2.02, N78 2.07, N103 2.12, N101 2.14, N100 2.26, Cl107 2.60", "N100": "Si105 1.71, Ti91 2.26, Ti90 2.27, Ti87 2.27, Ti88 2.27, Ti65 2.45", "Si105": "N100 1.71, Cl108 2.22, Cl109 2.23, Cl106 2.23, Cl107 2.23", "Cl106": "Si105 2.23, Ti90 2.60", "Cl107": "Si105 2.23, Ti91 2.60"}, "bader_charges_e": {"Ti91": 1.85, "N100": -2.11, "Si105": 2.83, "Cl106": -0.75, "Cl107": -0.75, "sum over the atoms from the gas": -0.16}, "work_function_eV": 3.65, "dipole_e_Å": -0.72, "other_bonds_since_the_reactants": "Ti87–Cl108, Ti88–Cl109 and Ti91–Cl107 formed"}, {"state": "the path's start", "is": "a minimum", "energy_eV": -2.16, "lengths_Å": {"Si105–Cl106": 2.46, "Si105–N100": 1.86, "Cl106–Ti90": 2.42}, "other_bonds_since_the_reactants": "Ti87–Cl108, Ti88–Cl109 and Ti91–Cl107 formed"}, {"state": "the saddle", "is": "a saddle", "energy_eV": -1.93, "lengths_Å": {"Si105–Cl106": 3.18, "Si105–N100": 1.9, "Cl106–Ti90": 2.53}, "imaginary_wavenumber_per_cm": 76, "bonded_neighbours_Å": {"Ti90": "N98 2.05, N77 2.12, N99 2.13, N103 2.16, N100 2.25, Cl106 2.53", "N100": "Si105 1.90, Ti91 2.22, Ti88 2.22, Ti87 2.23, Ti90 2.25, Ti65 2.38", "Si105": "N100 1.90, Cl109 2.34, Cl107 2.47, Cl108 2.58", "Cl106": "Ti90 2.53, Ti81 2.88"}, "bader_charges_e": {"Ti90": 1.89, "N100": -2.03, "Si105": 1.52, "Cl106": -0.69, "sum over the atoms from the gas": -1.22}, "work_function_eV": 4.69, "dipole_e_Å": -1.39, "other_bonds_since_the_reactants": "Ti81–Cl106, Ti87–Cl108, Ti88–Cl109 and Ti91–Cl107 formed"}, {"state": "the path's end", "is": "a minimum", "energy_eV": -2.45, "lengths_Å": {"Si105–Cl106": 4.57, "Si105–N100": 1.84, "Cl106–Ti90": 3.9}, "bonded_neighbours_Å": {"Ti90": "N98 2.03, N77 2.04, N99 2.12, N103 2.13, N100 2.23", "N100": "Si105 1.84, Ti88 2.19, Ti65 2.22, Ti90 2.23, Ti91 2.24, Ti87 2.25", "Si105": "N100 1.84, Cl109 2.29, Cl107 2.45, Cl108 2.51", "Cl106": "Ti81 2.30"}, "bader_charges_e": {"Ti90": 1.83, "N100": -2.06, "Si105": 1.53, "Cl106": -0.65, "sum over the atoms from the gas": -1.19}, "work_function_eV": 4.73, "dipole_e_Å": -1.42, "other_bonds_since_the_reactants": "Ti81–Cl106, Ti87–Cl108, Ti88–Cl109 and Ti91–Cl107 formed"}]}, "structures": {"about": "Positions in Å of the reacting groups and the atoms that hold them, with the vacuum along +z. The slab is periodic in its plane, so two bonded atoms may be printed a cell apart. The minima and saddles are r²SCAN+rVV10's.", "the path's start": "Ti65 5.38 5.38 10.34; N77 5.79 3.32 10.27; Ti81 8.30 1.65 12.23; Ti87 3.24 4.96 12.39; Ti88 4.96 7.54 12.39; Ti90 5.81 3.24 12.39; Ti91 7.53 5.81 12.39; N98 6.22 1.21 12.32; N99 3.71 2.88 12.32; N100 5.38 5.39 12.81; N103 7.89 3.71 12.32; Si105 5.38 5.39 14.68; Cl106 5.87 2.97 14.80; Cl107 7.80 5.87 14.80; Cl108 2.97 4.90 14.80; Cl109 4.90 7.80 14.80", "the saddle": "Ti65 5.39 5.38 10.37; N77 5.80 3.32 10.29; Ti81 8.27 1.67 12.32; Ti87 3.24 4.96 12.40; Ti88 4.97 7.52 12.38; Ti90 5.83 3.20 12.40; Ti91 7.54 5.81 12.38; N98 6.19 1.18 12.25; N99 3.73 2.87 12.36; N100 5.40 5.38 12.75; N103 7.91 3.75 12.25; Si105 5.43 5.40 14.64; Cl106 6.80 2.52 14.64; Cl107 7.83 5.97 14.78; Cl108 2.90 4.94 14.78; Cl109 4.94 7.67 14.85", "the path's end": "Ti65 5.39 5.39 10.34; N77 5.80 3.32 10.26; Ti81 8.31 1.65 12.50; Ti87 3.19 4.96 12.35; Ti88 4.97 7.54 12.36; Ti90 5.81 3.22 12.31; Ti91 7.57 5.83 12.35; N98 6.21 1.23 12.36; N99 3.72 2.88 12.34; N100 5.38 5.40 12.56; N103 7.88 3.72 12.31; Si105 5.45 5.12 14.38; Cl106 8.35 1.62 14.80; Cl107 7.78 5.79 14.77; Cl108 2.99 4.84 14.78; Cl109 5.00 7.31 14.89"}, "run_times": ["search for the step's paths with the learned potential PET-MAD and D3(BJ) (109 atoms): 4,254 s on 16 vCPUs (AMD EPYC).", "first guesses at the step's saddles with the learned potential PET-MAD and D3(BJ) (109 atoms): 465 s on 16 vCPUs (AMD EPYC).", "searches for saddles and their ends with a learned potential, and not DFT, 3 runs (109 atoms): 33 to 775 s each on one shared H100.", "turning groups about their bonds, with no energies: 2 s on 4 vCPUs (AMD EPYC).", "relaxations with a learned potential, and not DFT, 2 runs (109 atoms): 18 to 32 s each on one shared H100.", "checks of the proposed structures with the learned potential PET-MAD and D3(BJ), 2 runs (109 atoms): 16 to 118 s each on 8 vCPUs (AMD EPYC).", "r²SCAN+rVV10 relaxation in our DFT code, with the learned potential PET-MAD choosing the steps, 7 runs (104 to 109 atoms): 143 to 267 s each on 16 vCPUs (AMD EPYC, Intel Xeon).", "r²SCAN+rVV10 single point in our DFT code, with a search for lower electronic states, 10 runs (104 to 109 atoms): 644 to 2,011 s each on 16 vCPUs (AMD EPYC, Intel Xeon).", "r²SCAN+rVV10 relaxation of a molecule in our DFT code, with the learned potential PET-MAD choosing the steps (5 atoms): 17 s on 8 vCPUs (AMD EPYC).", "r²SCAN+rVV10 single point of a molecule in our DFT code, with a search for lower electronic states (5 atoms): 17 s on 8 vCPUs (AMD EPYC).", "r²SCAN+rVV10 search for saddles and their ends in our DFT code, with the learned potential PET-MAD choosing the steps (109 atoms): 2,998 s on 16 vCPUs (AMD EPYC).", "search for the lowest product with the learned potential PET-MAD and D3(BJ) (109 atoms): 413 s on 16 vCPUs (AMD EPYC).", "rev-vdW-DF2 single point in our DFT code, with a search for lower electronic states, 2 runs (104 to 109 atoms): 604 to 1,291 s each on 16 vCPUs (AMD EPYC, Intel Xeon).", "RPBE single point in our DFT code, with a search for lower electronic states, 2 runs (104 to 109 atoms): 465 to 472 s each on 16 vCPUs (AMD EPYC, Intel Xeon).", "rev-vdW-DF2 single point of a molecule in our DFT code, with a search for lower electronic states (5 atoms): 14 s on 8 vCPUs (AMD EPYC).", "RPBE single point of a molecule in our DFT code, with a search for lower electronic states (5 atoms): 7 s on 8 vCPUs (AMD EPYC).", "rev-vdW-DF2 single points on 3 structures in our DFT code, with a search for lower electronic states (109 atoms): 3,359 s on 16 vCPUs (Intel Xeon).", "RPBE single points on 3 structures in our DFT code, with a search for lower electronic states (109 atoms): 1,460 s on 16 vCPUs (Intel Xeon 6975P-C).", "r²SCAN+rVV10 force constants by finite differences in our DFT code, 4 runs (104 to 109 atoms): 2,301 to 11,319 s each on 16 vCPUs (AMD EPYC, Intel Xeon).", "r²SCAN+rVV10 force constants by finite differences in our DFT code (5 atoms): 68 s on 8 vCPUs (AMD EPYC)."]}